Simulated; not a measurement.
{"formula": "ZrRh3B", "space_group": "Pm-3m", "property": "phonon-limited electrical resistivity", "method": {"name": "An attempt at harmonic phonons and their coupling to the electrons by linear response in r²SCAN, without spin–orbit coupling, and then at the Boltzmann equation, whose result our own script scales to the converged plasma energy", "program": "dft"}, "notes": ["The DFT code relaxed the crystal again in r²SCAN, where its volume is the same. Linear response gave its harmonic phonons and their coupling to the electrons, on a mesh that stands for a supercell 12 Å wide. The electrons' smearing of 0.4 eV, with which the phonons were calculated, can hide a weak charge-density wave. For the sums over the Fermi surface, the phonons and their coupling were interpolated onto a much denser mesh."], "caution": "Some of these results are doubtful; see the notes after them.", "values": {"resistivity_300K_microohm_cm": null}, "structure": {"cell": {"a": 4.11}, "sites": [["Zr", "1a", 0, 0, 0], ["Rh", "3c", 0, 0.5, 0.5], ["B", "1b", 0.5, 0.5, 0.5]], "relaxed_in": "r²SCAN", "starting_structure": "a calculated one from the Materials Project"}, "ground_state": {"method": "r²SCAN", "program": "dft", "energy_above_hull_meV_per_atom": 36, "magnetic_order": "none"}, "notes_on_the_results": {"notes": ["No value is given. It is a semimetal or a poor metal, with a plasma energy of 1.0 eV in r²SCAN, whose few carriers depend too much on the functional and the mesh.", "The run's numbers follow all the same. They may be far off.", "By the Boltzmann equation, phonons give a perfect crystal 25.8 μΩ cm at 300 K.", "Carriers, in r²SCAN: a plasma energy of 0.96 eV, 0.02 states per eV per atom at the Fermi level, and a root mean square speed of 0.55 × 10⁶ m/s.", "Scattering: λ = 0.02, and λ_tr = 0.02 with each collision counted by how much it turns the current. Half of λ_tr comes from phonons under 15.2 meV. The lifetime, by Drude's formula, is 207 fs.", "In μΩ cm, the resistivity is 1207 λ_tr over the square of the plasma energy in eV, times 0.94 for how fully 300 K excites the phonons, and times 0.93 for the rest: the current favours the states that scatter least, and the bands change within kT of the Fermi level. With only the temperature and the phonons' excitation changed, as in Ziman's formula, it rises by 0.369% per K at 300 K, and falls to 4.29 μΩ cm at 77 K, where that formula errs high. Half of the resistivity at 77 K comes from phonons under 13.8 meV.", "The mean free path, weighted by the current, is 134 nm. A square wire 8 nm wide along an edge of the cubic cell would have 411 μΩ cm, if its walls scatter every electron diffusely. Wires in other directions may differ: in our two tests on cubic metals, they gave up to 7% more in NiAl, and about twice as much in ReO₃.", "By Drude's formula, the resistivity is scaled from the plasma energy on the Fermi surface's mesh to the converged one. The mean free path isn't scaled, and its change with the mesh isn't given. With an eighth of the points on the mesh for the Fermi surface, the resistivity comes out 3% lower, and the wire's differs by under 1%. The full mesh's density of states is within 3% of the converged one. The phonons' own mesh wasn't refined. The phonons were calculated directly at none of the wavevectors that would double the primitive cell, so an instability there could be missed. Correcting the interpolated phonons on a finer mesh of k-points moves λ by an estimated 31%, so it is rougher than usual."], "on_the_method": {"known_error": "In our tests it gave 0.35 to 1.6 times the measured resistivities of 37 compounds, and typically 0.85 times. Those runs had passed the checks that this one failed."}}, "run_times": {"this_property": ["r²SCAN single point, 2 runs (5 atoms): 2 s (128 k-points) and 6 s (1,372 k-points) on 4 vCPUs (Intel Xeon 6975P-C).", "r²SCAN relaxation (5 atoms, 9×9×9 k-mesh, 2 steps): 3 s on 4 vCPUs (AMD EPYC 9R45).", "r²SCAN DFPT electron–phonon coupling with its ground state, Boltzmann resistivity and Eliashberg equations (5 atoms, 9×9×9 k-mesh, 3×3×3 q-mesh, 24×24×24 fine k- and q-mesh): 6.8 min on 16 vCPUs (AMD EPYC).", "Together these used 1.8 vCPU-hours."]}}